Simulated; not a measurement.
{"formula": "BiNi2InO6", "space_group": "R3", "property": "relaxed structure and formation energy", "method": {"name": "r²SCAN+U (U = 2.4 eV on Ni)", "program": "dft", "known_error": "On oxides and halides with a U in our tests, it missed measured formation enthalpies by 0.03 eV per atom and volumes by 1% on average. Its competing phases and elements may have used one too. Put on one zero, their energies agreed within 0.13 meV per atom in nine of ten, but about one magnetic run in fifty ended in another state."}, "notes": ["A learned potential took the relaxation's first steps, and DFT finished it. No distortion of lower symmetry was looked for, except any that an order of spins or orbitals brings, so the crystal may be unstable against one.", "The values with spin–orbit coupling rest on a further run, with no atom moved and the spins started along c. All the others leave it out. In our tests on four compounds of Pb, formation energies lay 0.12 eV per atom below measured enthalpies on average without the coupling, and 0.03 below with it.", "The hull is built from a list of measured and predicted phases of these elements, in the same method. Most of those were relaxed by a learned potential and then loosely by DFT, which in a few left the potential's cell as it was.", "The energies of the metals with a U, and of O₂, F₂ and Cl₂, each have a shift that is fitted to measured formation enthalpies.", "A label such as Ni1 counts that element's sites, in the structure's order.", "Our list of phases has no other structure of this formula, so none was compared.", "In our tests on oxides of divalent Mn or Ni, the gap in r²SCAN with a U was mostly too narrow, by up to 1.8 eV.", "r²SCAN+U can choose the wrong magnetic order, or give one to a crystal that really has none."], "values": {"formation_energy_eV_per_atom": -1.346, "energy_above_hull_meV_per_atom": 0, "band_gap_eV": 0.69, "gap_is_direct": false, "least_direct_gap_eV": 0.83, "density_g_per_cm3": 7.7, "volume_Å3_per_atom": 11.58, "magnetic_order": "ferrimagnetic", "kind_of_order_is_decided_in_this_method": true, "net_moment_μB_per_formula_unit": 0.0, "formation_energy_with_spin_orbit_eV_per_atom": -1.299, "band_gap_with_spin_orbit_eV": 0.7, "dimensions_of_bonding": 3, "is_polar": true, "nearest_neighbours_Å": {"Ni–O": 2.04, "Bi–O": 2.1, "In–O": 2.11}, "neighbours": {"Bi": "6 O (3 at 2.10 and 3 at 2.17 Å) [BiO₆ octahedron, angles 78 to 105°]", "Ni1": "6 O (3 at 2.05 and 3 at 2.13 Å) [NiO₆ octahedron, angles 80 to 100°]", "Ni2": "6 O (3 at 2.04 and 3 at 2.12 Å) [NiO₆ octahedron, angles 82 to 100°]", "In": "6 O (3 at 2.11 and 3 at 2.26 Å) [InO₆ octahedron, angles 76 to 107°]", "O1": "2 Ni at 2.05 and 2.12 Å, 1 Bi at 2.10 Å and 1 In at 2.26 Å", "O2": "2 Ni at 2.04 and 2.13 Å, 1 In at 2.11 Å and 1 Bi at 2.17 Å"}, "shortest_distances_of_other_pairs_Å": {"Bi–Ni": 2.91, "Ni–In": 2.98, "Bi–In": 3.82, "Ni–Ni": 3.86}, "lowest_mixture_of_other_formulas": [{"formula": "Ni7O8", "space_group": "Fm-3m", "share_of_atoms": 0.429, "formation_energy_eV_per_atom": -1.166, "structure_is_from": "our own calculations"}, {"formula": "BiO2", "space_group": "C2/c", "share_of_atoms": 0.3, "formation_energy_eV_per_atom": -1.199, "structure_is_from": "the Materials Project"}, {"formula": "In2O3", "space_group": "Ia-3", "share_of_atoms": 0.25, "formation_energy_eV_per_atom": -1.94, "structure_is_from": "the Materials Project"}, {"formula": "O2", "share_of_atoms": 0.021}], "energy_above_that_mixture_meV_per_atom": -2}, "structure": {"cell": {"a": 5.318, "c": 14.183}, "sites": [["Bi", "3a", 0, 0, 0], ["Ni", "3a", 0, 0, 0.2054], ["Ni", "3a", 0, 0, 0.7039], ["In", "3a", 0, 0, 0.494], ["O", "9b", 0.0382, 0.3579, 0.2731], ["O", "9b", 0.0477, 0.688, 0.7716]], "relaxed_in": "r²SCAN+U (U = 2.4 eV on Ni)", "before_relaxation": {"source": "a calculated one from the Alexandria database", "space_group": "R3", "cell": {"a": 5.388, "c": 14.369}, "sites": [["Bi", "3a", 0, 0, 0], ["Ni", "3a", 0, 0, 0.2058], ["Ni", "3a", 0, 0, 0.7046], ["In", "3a", 0, 0, 0.4936], ["O", "9b", 0.0399, 0.3589, 0.2724], ["O", "9b", 0.0472, 0.6879, 0.7715]]}}, "notes_on_the_results": {"notes": ["Through its 6 O, Bi shares a face with 1 Ni, edges with 3 Ni, and corners with 3 Ni and 6 In. Through its 6 O, Ni1 shares a face with 1 Bi, edges with 3 In, and corners with 3 Bi and 6 Ni (Ni–O–Ni 136 to 138°). Through its 6 O, Ni2 shares a face with 1 In, edges with 3 Bi, and corners with 6 Ni (Ni–O–Ni 136 to 138°) and 3 In. Through its 6 O, In shares a face with 1 Ni, edges with 3 Ni, and corners with 6 Bi and 3 Ni.", "The formation energy is relative to rhombohedral Bi, Ni's fitted energy, tetragonal In and O₂'s fitted energy.", "The relaxed crystal is itself among the listed phases, one from Alexandria.", "Its opposed Ni moments are equal, as in an antiferromagnet, and it counts as ferrimagnetic only because no symmetry relates their sites.", "Occupations of the d shells' natural orbitals, out of 1 for each spin, with U = 2.4 eV on Ni: Ni1, majority 1.00 × 3, 0.99 × 2 and minority 0.99 × 3, 0.15 × 2; Ni2, majority 1.00 × 2, 0.99 × 3 and minority 0.99 × 3, 0.15 × 2.", "The band gap runs from the top of the valence bands at the zone-boundary point k = (0.5, 0, 0.5) in the spin of the positive moments to the bottom of the conduction bands at Γ in the other. The least direct gap within one spin lies at Γ. Here k is in the reciprocal axes of the conventional cell.", "Spin–orbit coupling changes the gap by at most a third, and on average narrows the direct gaps by under a third of the least one, so the bands are taken not to be inverted by it."]}, "run_times": {"relaxation_and_ground_state": ["The learned potential PET-OMat, first guess at the structure, which DFT may not use (10 atoms): 9 s on 4 vCPUs (AMD EPYC).", "r²SCAN+U single point, 8 runs (10 atoms): from 10 s (196 k-points, light settings) to 30 s (7×7×7 k-mesh, spin-polarised) on 4 vCPUs (AMD EPYC), summing to 2.5 min.", "r²SCAN+U single point, 7 runs (spin-polarised): from 11 s (20 atoms, 98 k-points, light settings) to 21 s (20 atoms, 100 k-points, light settings) on 16 vCPUs (AMD EPYC), summing to 2.0 min.", "r²SCAN+U search for the lowest filling of the orbitals (10 atoms, 25 k-points, spin-polarised, light settings): 14 s on 4 vCPUs (AMD EPYC).", "r²SCAN+U relaxation, 2 runs (10 atoms, 196 k-points, spin-polarised, 5 steps): 13 to 18 s each on 16 vCPUs (AMD EPYC).", "r²SCAN+U single point with band energies, 2 runs (10 atoms, 7×7×7 k-mesh, spin-polarised): 13 s (bands at 10 k-points) and 19 s (bands at 173 k-points) on 16 vCPUs (AMD EPYC).", "r²SCAN+U single point with band energies (10 atoms, 100 k-points, bands at 14 k-points, spin-polarised): 19 s on 4 vCPUs (AMD EPYC).", "r²SCAN+U+SOC single point with band energies, 2 runs (10 atoms, 100 k-points): 43 s (bands at 14 k-points) and 2.1 min (with a search for the band edges over many further k-points) on 16 vCPUs (AMD EPYC).", "Together these used 1.8 vCPU-hours."]}}